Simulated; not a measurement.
{"formula": "WRh3", "space_group": "Pmmn", "property": "Bader charges", "method": {"name": "r²SCAN, with Bader's analysis of the density", "program": "our DFT code", "known_error": "In our tests on over 100 crystals, our DFT code's and VASP's mean charges of an element differed by 0.01 e in the median, and by about 0.3 e at most, in perchlorates, where our DFT code's match a calculation with all the electrons."}, "notes": ["A Bader charge is not an oxidation state: in a salt it's usually smaller, and in an alloy it also counts how the atoms share the space.", "Our own script averages the atoms' charges, and gives any maximum of the density on a bond between two like atoms of a non-metal or metalloid to those atoms.", "Electrons between the atoms, as in an electride, count as an atom's unless the density has a maximum there.", "The values leave out spin–orbit coupling."], "structure": {"origin_choice": 2, "cell": {"a": 4.32, "b": 5.474, "c": 4.761}, "sites": [["W", "2a", 0.25, 0.25, 0.1693], ["Rh", "2b", 0.25, 0.75, 0.163], ["Rh", "4e", 0.25, 0.004, 0.67]], "relaxed_in": "r²SCAN", "starting_structure": "a calculated one from the Alexandria database"}, "values": {"mean_charges_e": {"W": 1.1, "Rh": -0.37}, "mean_basin_volumes_Å3": {"W": 13.1, "Rh": 14.4}}, "ground_state": {"method": "r²SCAN", "program": "our DFT code", "energy_above_hull_meV_per_atom": 12, "magnetic_order": "none"}, "notes_on_the_results": {"notes": ["The remaining notes are on the crystal's structure and ground state.", "The crystal lies 12 meV per atom above another structure of this formula, a measured one (COD 1523678) in space group P6_3/mmc."]}, "run_times": {"this_property": ["Our DFT code, r²SCAN single point with Bader charges (8 atoms, 784 k-points): 46 s on 4 vCPUs (Intel Xeon)."]}}